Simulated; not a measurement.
{"formula": "TiP2Se6", "space_group": "R3", "property": "piezoelectric response", "method": {"name": "r²SCAN+rVV10, from the Berry phases and stresses of strained cells, the Born charges and the vibrations at Γ, at 0 K, with the response to a field in r²SCAN", "program": "dft", "known_error": "In our tests of r²SCAN on three crystals like wurtzite, d₃₃ was 2 to 20% from the measured one, and a soft crystal's coefficients, or those whose electrons' and atoms' parts largely cancel, can be much further off."}, "notes": ["The coefficients are the independent ones of one domain, in Voigt's notation, with x along a and y in the plane of a and b. e is for a held strain, and d for a free crystal. Both change sign in the inverted crystal.", "The remaining notes are on the crystal's structure and ground state.", "The gap in r²SCAN+rVV10 is typically 20 to 30% too narrow, by our tests."], "caution": "Some of these results are doubtful; see the notes after them.", "values": {"largest_longitudinal_e_C_per_m2": 0.08, "largest_longitudinal_d_pC_per_N": 2.7, "largest_shear_d_pC_per_N": 5.5, "size_of_hydrostatic_d_pC_per_N": 0.5, "largest_longitudinal_g_mV_m_per_N": 22.6, "largest_thickness_coupling_k2_percent": 0.1, "largest_shear_thickness_coupling_k2_percent": 0.2, "largest_clamped_film_e31f_C_per_m2": 0.1, "largest_harvesting_figure_GPa": 0.08, "e_C_per_m2": {"e11": 0.01, "e14": 0.03, "e15": 0.03, "e22": 0.07, "e31": 0.0, "e33": -0.01}, "d_pC_per_N": {"d11": -0.1, "d14": 2.5, "d15": 4.6, "d22": 1.5, "d31": 0.0, "d33": -0.5}, "elastic_constants_GPa": {"C11": 62.6, "C12": 19.5, "C13": 2.3, "C33": 26.7, "C44": 7.4, "C14": -0.4, "C15": 2.4}}, "structure": {"cell": {"a": 6.348, "c": 19.896}, "sites": [["Ti", "3a", 0, 0, 0], ["P", "3a", 0, 0, 0.2775], ["P", "3a", 0, 0, 0.3873], ["Se", "9b", 0.0178, 0.3722, 0.7506], ["Se", "9b", 0.0202, 0.6453, 0.5817]], "relaxed_in": "r²SCAN+rVV10", "starting_structure": "a calculated one from the Alexandria database"}, "ground_state": {"method": "r²SCAN+rVV10", "program": "dft", "energy_above_hull_meV_per_atom": 0, "magnetic_order": "none"}, "notes_on_the_results": {"notes": ["The longitudinal e is largest in size along (x, y, z) = (−0.03, 0.97, 0.25), at +0.08 C/m². Of that, +0.23 comes from the electrons with the atoms held, and −0.15 from the atoms' shifts, to which the vibration at 435 cm⁻¹ (82% P and 16% Se, by kinetic energy) gives −0.21.", "A plate's most nearly longitudinal thickness vibration has a coupling k² of up to 0.1%, with the plate's normal along (x, y, z) = (0.00, 0.82, 0.57). Along it, the static permittivity with the cell held is 12.5, and the stiffness against stretching is 39 GPa. A shear thickness vibration's k² is up to 0.2%, with the normal along (x, y, z) = (0.44, 0.85, 0.27). Its motion is along (x, y, z) = (0.89, −0.45, −0.05), with an e of 0.07 C/m² in size and a stiffness at zero field of 21.8 GPa. The static permittivity along that normal is 14.6.", "In a film that its substrate holds in the plane, the transverse coefficient e₃₁,f, which is the charge on its faces for a stretch in the plane, is up to 0.10 C/m² in size, with the film's normal along (x, y, z) = (0.00, 0.98, 0.19). With that normal, e₃₁,f is −0.10 C/m² for a stretch along (x, y, z) = (0.95, −0.06, 0.30), against −0.02 for one across that. Of the −0.10, −0.20 comes from the electrons with the atoms held, and +0.10 from the atoms' shifts, to which the vibration at 435 cm⁻¹ (82% P and 16% Se, by kinetic energy) gives +0.34. The harvesting figure e₃₁,f²/ε is up to 0.08 GPa, with the normal along (x, y, z) = (−0.03, 0.93, 0.36), where the film's relative permittivity is 14.2.", "In size, the largest longitudinal d is 2.7 pC/N, along (x, y, z) = (0.00, 0.90, 0.43). The largest voltage coefficient g of a plate with electrodes on its faces, which is d over the free crystal's permittivity, both along its normal, is 22.6 mV m/N, along (x, y, z) = (0.00, 0.84, 0.54). The largest shear coefficient of any cut is 5.5 pC/N in size, with the field along (x, y, z) = (0.55, 0.83, 0.07), and the shear in a plane that contains the field. The hydrostatic coefficient, which is the polarisation that an equal pressure on all sides gives, is 0.5 pC/N in size. For a field along the polar axis, in whichever sense gives the larger result, the least of the three principal strain coefficients is 0.0 pC/N. That is no further from zero than its error of 0.8 pC/N, so its sign isn't settled.", "No total e here reaches 0.1 C/m², and two programs' values can differ by 0.02 C/m², so e and the figures that follow from it are rough."]}, "run_times": {"this_property": ["r²SCAN+rVV10 finite-difference Γ-point phonons with their ground state (9 atoms, 100 k-points): 85 s on 16 vCPUs (AMD EPYC).", "r²SCAN DFPT permittivity and Born charges with their ground state (9 atoms, 100 k-points, further k-points of its own for the field's response): 24 s on 16 vCPUs (AMD EPYC).", "r²SCAN+rVV10 single point with Berry-phase polarisation (9 atoms, 6×6×6 k-mesh): 23 s on 4 vCPUs (AMD EPYC).", "r²SCAN+rVV10 single point with Berry-phase polarisation, 4 runs (9 atoms, 6×6×6 k-mesh): 18 to 22 s each on 16 vCPUs (AMD EPYC), summing to 82 s.", "Together these used 52 vCPU-minutes."]}}